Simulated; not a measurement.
{"series": "on hydroxylated rutile SnO₂(110), with 4.7 terminal OH and 4.7 bridging OH per nm²: a precursor of Sn binds at O–H and loses Me as CH₄", "what_changes": "the rest of the precursor", "about": "These values are gathered from the members' own records, and the series may have further members that aren't given here. A pair of members is compared in the methods that have both. The methods disagree on it if two put it in opposite orders, each by more than any stated margin, and it's otherwise too close to tell if one is within that margin. Signs are counted likewise. A percentage is null where the mean size is within the margin. Agreement between methods doesn't show that they're right.", "quantities": [{"quantity": "the barrier from the lowest earlier minimum on the surface to the saddle, in eV", "methods_and_checks": ["Plane-wave PAW DFT on slabs in the DFT code, with no zero-point terms. A learned potential proposed the structures, r²SCAN+rVV10 converged them, and any other method is a single point on those. This sort of step missed our check against measurements. Against 4 measured apparent activation energies, of silanes with silica's OH and of water with Al–CH₃, with zero-point terms added, r²SCAN+rVV10 was off by 0.27 eV on average (31% of their mean size), and too low in 2. On the same structures the error was 0.26 eV (30%) in HSE06-D3(BJ), 0.28 eV (33%) in rev-vdW-DF2, 0.48 eV (56%) in RPBE. Of 5 differences over 0.3 eV between those cases, r²SCAN+rVV10 had the right sign in 3, and was off by 0.45 eV (55%) on average. One reference was measured in supercritical CO₂, and one is our slope through two measured rates. No barrier of a metal precursor, or on a nitride, was checked. As a rough test of energies, one molecule's ligand exchanges in r²SCAN+rVV10 released this share of a whole cycle's measured heat, which includes the film's condensation: 72% for Al₂O₃. RPBE has no dispersion term, so can put a state that dispersion binds, as it does a large adsorbed molecule, far too high. The methods' agreement is therefore also counted without it."], "members": [{"member": "SnMe(NMe₂)₃", "note": "Its own record lists a doubt.", "HSE06-D3(BJ)": 1.43, "rev-vdW-DF2": 1.41, "RPBE": 2.02}, {"member": "SnMe₄", "r²SCAN+rVV10": 1.19, "HSE06-D3(BJ)": 1.25, "rev-vdW-DF2": 1.19, "RPBE": 1.54, "ωB97M-V": 1.38}]}, {"quantity": "the largest rise on the whole way from the reactants to the products, any desorption included, in eV", "methods_and_checks": ["Plane-wave PAW DFT on slabs in the DFT code, with no zero-point terms. A learned potential proposed the structures, r²SCAN+rVV10 converged them, and any other method is a single point on those. This sort of step missed our check against measurements. Against 4 measured apparent activation energies, of silanes with silica's OH and of water with Al–CH₃, with zero-point terms added, r²SCAN+rVV10 was off by 0.27 eV on average (31% of their mean size), and too low in 2. On the same structures the error was 0.26 eV (30%) in HSE06-D3(BJ), 0.28 eV (33%) in rev-vdW-DF2, 0.48 eV (56%) in RPBE. Of 5 differences over 0.3 eV between those cases, r²SCAN+rVV10 had the right sign in 3, and was off by 0.45 eV (55%) on average. One reference was measured in supercritical CO₂, and one is our slope through two measured rates. No barrier of a metal precursor, or on a nitride, was checked. As a rough test of energies, one molecule's ligand exchanges in r²SCAN+rVV10 released this share of a whole cycle's measured heat, which includes the film's condensation: 72% for Al₂O₃. RPBE has no dispersion term, so can put a state that dispersion binds, as it does a large adsorbed molecule, far too high. The methods' agreement is therefore also counted without it."], "members": [{"member": "SnMe(NMe₂)₃", "note": "Its own record lists a doubt.", "HSE06-D3(BJ)": 1.43, "rev-vdW-DF2": 1.41, "RPBE": 2.47}, {"member": "SnMe₄", "r²SCAN+rVV10": 1.19, "HSE06-D3(BJ)": 1.25, "rev-vdW-DF2": 1.19, "RPBE": 1.89, "ωB97M-V": 1.38}]}, {"quantity": "the saddle's energy from the gas, in eV", "methods_and_checks": ["Plane-wave PAW DFT on slabs in the DFT code, with no zero-point terms. A learned potential proposed the structures, r²SCAN+rVV10 converged them, and any other method is a single point on those. This sort of step missed our check against measurements. Against 4 measured apparent activation energies, of silanes with silica's OH and of water with Al–CH₃, with zero-point terms added, r²SCAN+rVV10 was off by 0.27 eV on average (31% of their mean size), and too low in 2. On the same structures the error was 0.26 eV (30%) in HSE06-D3(BJ), 0.28 eV (33%) in rev-vdW-DF2, 0.48 eV (56%) in RPBE. Of 5 differences over 0.3 eV between those cases, r²SCAN+rVV10 had the right sign in 3, and was off by 0.45 eV (55%) on average. One reference was measured in supercritical CO₂, and one is our slope through two measured rates. No barrier of a metal precursor, or on a nitride, was checked. As a rough test of energies, one molecule's ligand exchanges in r²SCAN+rVV10 released this share of a whole cycle's measured heat, which includes the film's condensation: 72% for Al₂O₃. RPBE has no dispersion term, so can put a state that dispersion binds, as it does a large adsorbed molecule, far too high. The methods' agreement is therefore also counted without it."], "members": [{"member": "SnMe(NMe₂)₃", "note": "Its own record lists a doubt.", "r²SCAN+rVV10": 0.24, "HSE06-D3(BJ)": 0.38, "rev-vdW-DF2": 0.48, "RPBE": 2.47}, {"member": "SnMe₄", "r²SCAN+rVV10": 0.71, "HSE06-D3(BJ)": 0.7, "rev-vdW-DF2": 0.82, "RPBE": 1.89, "ωB97M-V": 0.89}], "agreement": {"margin": 0.03, "all methods but RPBE": {"on_each_member's_sign": {"agree": 2, "disagree": 0}, "on_each_pair's_order": {"agree": 1, "disagree": 0}}, "all methods": {"on_each_member's_sign": {"agree": 2, "disagree": 0}, "on_each_pair's_order": {"agree": 0, "disagree": 1}}, "HSE06-D3(BJ) against r²SCAN+rVV10": {"on_each_member's_sign": {"agree": 2, "disagree": 0}, "on_each_pair's_order": {"agree": 1, "disagree": 0}, "mean_difference": 0.065, "mean_absolute_difference_as_percent_of_the_mean_size": 15.8, "mean_absolute_difference_in_changes_between_members_as_percent_of_their_mean_size": 31.9}, "rev-vdW-DF2 against r²SCAN+rVV10": {"on_each_member's_sign": {"agree": 2, "disagree": 0}, "on_each_pair's_order": {"agree": 1, "disagree": 0}, "mean_difference": 0.175, "mean_absolute_difference_as_percent_of_the_mean_size": 36.8, "mean_absolute_difference_in_changes_between_members_as_percent_of_their_mean_size": 27.7}, "RPBE against r²SCAN+rVV10": {"on_each_member's_sign": {"agree": 2, "disagree": 0}, "on_each_pair's_order": {"agree": 0, "disagree": 1}, "mean_difference": 1.71, "mean_absolute_difference_as_percent_of_the_mean_size": 358.9, "mean_absolute_difference_in_changes_between_members_as_percent_of_their_mean_size": 223.4}}}, {"quantity": "the adsorption energy, in eV", "methods_and_checks": ["Plane-wave PAW DFT on slabs in the DFT code, with no zero-point terms. A learned potential proposed the structures, r²SCAN+rVV10 converged them, and any other method is a single point on those. This sort of step missed our check against measurements. Against 4 measured apparent activation energies, of silanes with silica's OH and of water with Al–CH₃, with zero-point terms added, r²SCAN+rVV10 was off by 0.27 eV on average (31% of their mean size), and too low in 2. On the same structures the error was 0.26 eV (30%) in HSE06-D3(BJ), 0.28 eV (33%) in rev-vdW-DF2, 0.48 eV (56%) in RPBE. Of 5 differences over 0.3 eV between those cases, r²SCAN+rVV10 had the right sign in 3, and was off by 0.45 eV (55%) on average. One reference was measured in supercritical CO₂, and one is our slope through two measured rates. No barrier of a metal precursor, or on a nitride, was checked. As a rough test of energies, one molecule's ligand exchanges in r²SCAN+rVV10 released this share of a whole cycle's measured heat, which includes the film's condensation: 72% for Al₂O₃. RPBE has no dispersion term, so can put a state that dispersion binds, as it does a large adsorbed molecule, far too high. The methods' agreement is therefore also counted without it."], "members": [{"member": "SnMe(NMe₂)₃", "note": "Its own record lists a doubt.", "HSE06-D3(BJ)": -1.05, "rev-vdW-DF2": -0.92, "RPBE": 0.45}, {"member": "SnMe₄", "r²SCAN+rVV10": -0.48, "HSE06-D3(BJ)": -0.55, "rev-vdW-DF2": -0.38, "RPBE": 0.35, "ωB97M-V": -0.49}]}, {"quantity": "the reaction energy, in eV", "methods_and_checks": ["Plane-wave PAW DFT on slabs in the DFT code, with no zero-point terms. A learned potential proposed the structures, r²SCAN+rVV10 converged them, and any other method is a single point on those. This sort of step missed our check against measurements. Against 4 measured apparent activation energies, of silanes with silica's OH and of water with Al–CH₃, with zero-point terms added, r²SCAN+rVV10 was off by 0.27 eV on average (31% of their mean size), and too low in 2. On the same structures the error was 0.26 eV (30%) in HSE06-D3(BJ), 0.28 eV (33%) in rev-vdW-DF2, 0.48 eV (56%) in RPBE. Of 5 differences over 0.3 eV between those cases, r²SCAN+rVV10 had the right sign in 3, and was off by 0.45 eV (55%) on average. One reference was measured in supercritical CO₂, and one is our slope through two measured rates. No barrier of a metal precursor, or on a nitride, was checked. As a rough test of energies, one molecule's ligand exchanges in r²SCAN+rVV10 released this share of a whole cycle's measured heat, which includes the film's condensation: 72% for Al₂O₃. RPBE has no dispersion term, so can put a state that dispersion binds, as it does a large adsorbed molecule, far too high. The methods' agreement is therefore also counted without it."], "members": [{"member": "SnMe(NMe₂)₃", "note": "Its own record lists a doubt.", "HSE06-D3(BJ)": -1.4, "rev-vdW-DF2": -1.21, "RPBE": 0.46}, {"member": "SnMe₄", "r²SCAN+rVV10": -1.11, "HSE06-D3(BJ)": -1.14, "rev-vdW-DF2": -0.91, "RPBE": -0.09, "ωB97M-V": -1.15}]}]}